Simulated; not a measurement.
{"film": "amorphous Ga–Zn oxide (Ga:Zn = 1:1)", "defect": "an oxygen vacancy", "method": "Plane-wave PAW DFT in VASP 6.6.1, with the potentials In_d, Ga_d_GW, Zn, O and H, at 450 eV, in a periodic amorphous cell of about 72 metal atoms, made self-consistent at the one k-point (¼, ¼, ¼). Each run begins with a rough one in PBEsol, which in a charged cell gives a BRMIX warning, as it starts from neutral atoms. Every run is a single point at a structure that r²SCAN relaxed in our DFT code, in a cell that a learned potential had quenched. A defect's structure is a minimum from a search about one site. It needn't be the lowest there, nor its charge the stable one. The cell has one defect for about 100 O, and a uniform background cancels any charge. Its O are matched to the perfect film's by the least movement, which also names any vacant site, and a distance from the defect is from the nearest of that site and its H. The O K edge is the absorption of X-rays by one O's 1s electron, in the dipole approximation, as the mean of three polarisations. The cell is made self-consistent, without spin, with a whole 1s electron or half of one taken from that O and from the cell, in the meta-GGA r²SCAN or LAK. With that density held, the empty levels are found at four special k-points. A line's energy is its level, plus the cost in total energy of the whole hole in the same functional, plus one constant for each method, which puts crystalline ZnO's highest peak at 537.6 eV, the median of seven published spectra, which span 1.1 eV. Lines are Gaussians, 1 eV wide at half height, and there are no vibrations or excitations of a second electron. Everything is for 528 to 548 eV. The edge is where the cross-section first reaches 0.25 Mb, the mean energy is weighted by it, and a peak is a maximum that stands out by 3% of the highest. An initial-state shift is the depth of r²SCAN's 1s level with no hole, less the mean in the perfect cell. For that, the levels of the half of the atoms that lie furthest from the defect are aligned with the perfect cell's. The O is the hydroxyl's, or at a vacancy the one within 4 Å whose level the vacancy changes most, up or down. It's compared with the O at the same site of the perfect film. A film's spectrum would be the mean over all its O. In, Ga and Zn count as bonded to O within 2.65, 2.35 and 2.5 Å, and to H within 2.45, 2.2 and 2.25, and H to O within 1.3.", "film's_making": "The film is modelled by 8 cubic, periodic and stoichiometric cells of 162 atoms, with no surface and no hydrogen of their own. A learned potential cooled each from a melt, at 10 K/ps from 1,900 to 700 K, at no pressure. r²SCAN relaxed the cells to zero pressure, though a cube keeps a shear stress of about 1 GPa, and aged them: it put a vacancy (neutral, and +2) or a proton at each O, or a hydride beside each metal atom, relaxed, undid that and relaxed again, and kept any form that was over 0.04 eV lower with no O–O or metal–metal bond. A wider search can still find lower ones. A sputtered or ALD film isn't made so, and its structure may differ.", "known_errors": "At three sites in r²SCAN with a whole hole, a 3×3×3 mesh in place of the four k-points changed the cross-section by 1% on average, and moved the edge and peaks by at most 0.1 eV, though a faint peak can come or go. No larger cell was tried, and no second code has repeated a spectrum.", "lab_check": "Six measured peaks of crystalline β-Ga₂O₃, In₂O₃ and Mg(OH)₂ were compared with our nearest ones. On the scale that we had fixed beforehand, from the highest peaks of ZnO and MgO, r²SCAN's with a whole hole were 1.0 eV off on average, or 30% of the peaks' spacing, which misses our bar of 15%. That matched different peaks of MgO, so after seeing the spectra we set the scale here on ZnO alone. On it the miss is 0.5 eV (15%) with a whole hole in either functional, which is no fresh test. Half a hole does as well on the oxides, but gives no separate first peak in the hydroxide. The heights weren't checked, and we found no measured spectrum of a film like these or of a defect.", "series": "O K edges: oxygen vacancies in amorphous Ga–Zn oxide (Ga:Zn = 1:1)", "cell": {"name": "cell 8, site 138", "atoms_with_no_defect": "Ga36 Zn36 O90", "side_Å": 12.65, "film's_density_g/cm³": 5.17}, "charge": "0", "metals_about_the_vacant_site_in_the_perfect_film": "Ga2Zn", "atoms_within_4_Å_of_the_defect_or_described_below,_by_their_numbers_in_this_cell,_xyz_in_Å": "the vacant site: 0.00 0.00 0.00; Zn 71: -0.86 1.16 -0.52; Ga 24: 1.53 0.34 -0.41; Ga 0: -0.67 -2.30 0.73; O 157: 0.99 -1.79 1.51; O 113: -2.00 1.64 1.13; O 86: -1.43 -2.29 -1.01; O 130: 2.36 -1.16 -1.23; O 78: -2.47 0.45 -1.51; O 149: 2.76 0.38 1.04; Zn 54: 1.58 0.08 2.54; O 87: -2.09 -1.71 1.77; O 81: 2.38 2.23 -0.71; Ga 21: -0.79 2.05 2.51; O 133: -0.09 0.55 3.32; O 114: -0.54 3.10 -1.22; Zn 39: -2.97 0.05 1.79; Zn 45: 2.03 -2.83 -0.05; Ga 29: -2.49 -1.12 -2.48; Zn 44: 1.02 3.56 0.02; O 89: 0.30 3.31 1.79", "about_this_form": ["The perfect film here is a lower form of the cell, to which the search for this defect led."], "O": "atom 157", "is": "the most changed O within 4 Å", "neighbours_(and_how_many_O_each_metal_has)": "Ga at 1.90 Å (4 O), Zn at 1.99 Å (4 O), Zn at 2.15 Å (5 O), Zn at 2.21 Å (4 O)", "from_the_defect_Å": 2.55, "in_the_perfect_film": "Zn at 1.87 Å (4 O), Zn at 2.01 Å (4 O), Zn at 2.01 Å (4 O), Zn at 2.08 Å (4 O)", "moved_from_there_Å": 1.18, "initial-state_shift_in_r²SCAN_eV": 0.38, "of_which_the_change_from_the_perfect_film_eV": 0.64, "absorption_in_the_perfect_film": {"cross-section_in_Mb_at_every_0.5_eV_from_528_eV": {"r²SCAN, whole hole": "0.00 0.00 0.00 0.00 0.00 0.00 0.02 0.08 0.24 0.49 0.74 0.85 0.89 0.99 1.07 0.95 0.81 0.76 0.64 0.63 0.72 0.71 0.60 0.55 0.55 0.53 0.49 0.46 0.43 0.40 0.39 0.40 0.45 0.49 0.47 0.45 0.43 0.42 0.43 0.44 0.40", "r²SCAN, half a hole": "0.00 0.00 0.00 0.00 0.00 0.02 0.05 0.14 0.28 0.46 0.61 0.73 0.87 1.03 1.09 1.03 1.00 0.88 0.78 0.85 0.93 0.86 0.77 0.73 0.68 0.62 0.58 0.56 0.53 0.49 0.46 0.51 0.58 0.59 0.54 0.52 0.51 0.51 0.51 0.46 0.43", "LAK, whole hole": "0.00 0.00 0.00 0.00 0.00 0.01 0.04 0.12 0.30 0.56 0.77 0.81 0.85 0.95 1.01 0.88 0.78 0.72 0.60 0.62 0.70 0.65 0.54 0.53 0.55 0.52 0.48 0.45 0.42 0.39 0.37 0.38 0.43 0.47 0.46 0.43 0.43 0.42 0.42 0.42 0.39"}, "peaks_in_eV_(and_Mb)": {"r²SCAN, whole hole": "535.0 (1.07), 538.2 (0.73), 544.6 (0.49)", "r²SCAN, half a hole": "534.9 (1.09), 538.0 (0.93), 544.3 (0.59)", "LAK, whole hole": "534.9 (1.01), 538.1 (0.71), 544.6 (0.47)"}, "edge_eV": {"r²SCAN, whole hole": 532.03, "r²SCAN, half a hole": 531.9, "LAK, whole hole": 531.88}, "mean_energy_eV": {"r²SCAN, whole hole": 538.83, "r²SCAN, half a hole": 539.07, "LAK, whole hole": 538.78}}, "absorption_with_the_defect": {"cross-section_in_Mb_at_every_0.5_eV_from_528_eV": {"r²SCAN, whole hole": "0.00 0.00 0.00 0.00 0.00 0.00 0.02 0.11 0.33 0.81 1.14 1.08 0.91 0.90 1.07 1.03 0.80 0.71 0.68 0.61 0.55 0.47 0.47 0.50 0.47 0.39 0.35 0.35 0.37 0.43 0.46 0.45 0.46 0.47 0.41 0.37 0.36 0.37 0.39 0.40 0.41", "r²SCAN, half a hole": "0.00 0.00 0.00 0.00 0.00 0.01 0.05 0.14 0.32 0.64 0.97 1.08 1.03 1.16 1.30 1.17 0.99 0.94 0.87 0.80 0.68 0.64 0.66 0.66 0.57 0.47 0.44 0.42 0.45 0.51 0.51 0.53 0.57 0.53 0.47 0.43 0.43 0.44 0.45 0.46 0.45", "LAK, whole hole": "0.00 0.00 0.00 0.00 0.00 0.00 0.04 0.14 0.41 0.90 1.12 1.01 0.83 0.88 1.05 0.97 0.76 0.69 0.66 0.59 0.53 0.45 0.43 0.45 0.44 0.38 0.34 0.33 0.36 0.42 0.45 0.43 0.45 0.46 0.40 0.36 0.35 0.37 0.39 0.40 0.41"}, "peaks_in_eV_(and_Mb)": {"r²SCAN, whole hole": "533.1 (1.15), 535.2 (1.10), 539.5 (0.50), 544.3 (0.48)", "r²SCAN, half a hole": "533.4 (1.08), 535.0 (1.30), 544.0 (0.57)", "LAK, whole hole": "533.0 (1.12), 535.1 (1.06), 544.3 (0.46)"}, "edge_eV": {"r²SCAN, whole hole": 531.87, "r²SCAN, half a hole": 531.84, "LAK, whole hole": 531.77}, "mean_energy_eV": {"r²SCAN, whole hole": 538.35, "r²SCAN, half a hole": 538.54, "LAK, whole hole": 538.31}}, "change_from_the_perfect_film_eV": {"edge": {"r²SCAN, whole hole": -0.16, "r²SCAN, half a hole": -0.06, "LAK, whole hole": -0.11}, "mean energy": {"r²SCAN, whole hole": -0.48, "r²SCAN, half a hole": -0.53, "LAK, whole hole": -0.46}}, "run_times": ["r²SCAN ground state, with core levels and field gradients, in VASP, 2 runs (161 to 162 atoms): 584 to 585 s each on 16 vCPUs (AMD EPYC).", "r²SCAN single point with a core hole, and its absorption at that density, in VASP, 2 runs (161 to 162 atoms): 1,655 to 2,076 s each on 16 vCPUs (AMD EPYC).", "r²SCAN single point with half a core hole, and its absorption at that density, in VASP, 2 runs (161 to 162 atoms): 1,511 to 1,675 s each on 16 vCPUs (AMD EPYC, Intel Xeon).", "LAK single point with a core hole, and its absorption at that density, in VASP, 2 runs (161 to 162 atoms): 1,487 to 1,739 s each on 16 vCPUs (AMD EPYC).", "LAK ground state, with core levels and field gradients, in VASP, 2 runs (161 to 162 atoms): 727 to 821 s each on 16 vCPUs (AMD EPYC, Intel Xeon)."]}